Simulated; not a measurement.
{"formula": "Nb5Si3", "space_group": "I4/mcm", "property": "a calculation that gave no result", "of": {"calculation": "a search for hops in a learned potential", "settings": {"ion": "Nb", "by": "vacancy"}}, "method": {"name": "a search for hops in a learned potential, for the crystal as relaxed in r²SCAN", "program": "UPET 0.3.1, and the DFT code"}, "caution": "The crystal's structure or ground state is in some doubt; see the notes after the results.", "structure": {"cell": {"a": 6.586, "c": 11.882}, "sites": [["Nb", "4c", 0, 0, 0], ["Nb", "16l", 0.1665, 0.6665, 0.1487], ["Si", "4a", 0, 0, 0.25], ["Si", "8h", 0.3713, 0.8713, 0]], "relaxed_in": "r²SCAN", "starting_structure": "a measured one from the Crystallography Open Database"}, "ground_state": {"method": "r²SCAN", "program": "dft", "energy_above_hull_meV_per_atom": 0, "magnetic_order": "none"}, "notes_on_the_results": {"notes": ["No barrier is given for Nb by vacancies, since the lowest path that was found between Nb's own sites needs a hop of 3.10 Å, while Si's lie 2.59 Å from them, so that a cycle of jumps through those, which isn't tried, may be lower. So DFT had no sound path to calculate. The search ran in the learned potential PET-MAD, in a supercell of 64 atoms that repeats every 9.3 Å, with the crystal's lattice held. The vacancy and its saddles were then relaxed again in a cell of 256 atoms (17.7 Å), whose energies are given. The vacancy is lowest at Nb1. It is 0.78 eV higher at Nb2. Energies are counted from the vacancy's lowest form. The vacancy's lowest hops are one from Nb2 to Nb2, of 2.87 Å, with its saddle at 2.45 eV; one from Nb2 to Nb2, of 3.10 Å along ⟨110⟩, at 3.24 eV; one from Nb1 to Nb2, of 3.03 Å, at 3.33 eV; one from Nb2 to Nb2, of 3.26 Å in the bc plane, at 3.55 eV. Of 6 candidate hops, 4 were followed to a saddle. As the potential relaxes them, without DFT, the hops that it followed to a saddle cross the crystal along ⟨110⟩ at 3.24 eV, which fails a check and may be far off. That figure doesn't count as a value. Every barrier, place, length and energy here, but the perfect crystal's, comes from structures that the learned potential relaxed and DFT didn't. Within one search, any second potential only recalculates the energies, with no atom moved, and its figures aren't given here.", "The remaining notes are on the crystal's structure and ground state.", "Learned potentials relaxed some other structures of this formula and put them higher, and DFT didn't calculate them, so one may still be lower."]}, "run_times": {"this_calculation": ["The learned potential PET-MAD, relaxations and nudged elastic bands for a vacancy's hops, then single points of the smaller cell in PET-OMat (63 atoms, at least 4 paths, minima and saddles relaxed again with 255 atoms): 4.3 min on 16 vCPUs (AMD EPYC)."]}}